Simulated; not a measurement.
{"formula": "Zr2Zn", "space_group": "Cmcm", "property": "Bader charges", "method": {"name": "r²SCAN, with Bader's analysis of the density", "program": "our DFT code", "known_error": "In our tests on over 100 crystals, our DFT code's and VASP's mean charges of an element differed by 0.01 e in the median, and by about 0.3 e at most, in perchlorates, where our DFT code's match a calculation with all the electrons."}, "notes": ["Sites are numbered by element in the order of the structure's list, and are given only where an element's atoms differ by 0.05 e or more.", "A Bader charge is not an oxidation state: in a salt it's usually smaller, and in an alloy it also counts how the atoms share the space.", "Our own script averages the atoms' charges, and gives any maximum of the density on a bond between two like atoms of a non-metal or metalloid to those atoms.", "Electrons between the atoms, as in an electride, count as an atom's unless the density has a maximum there."], "values": {"mean_charges_e": {"Zr": 0.61, "Zn": -1.23}, "charges_of_unlike_sites_e": {"Zr1": 0.81, "Zr2": 0.42}, "mean_basin_volumes_Å3": {"Zr": 19.2, "Zn": 21.6}}, "structure": {"cell": {"a": 3.897, "b": 13.925, "c": 4.423}, "sites": [["Zr", "4c", 0, 0.0768, 0.25], ["Zr", "4c", 0, 0.7647, 0.25], ["Zn", "4c", 0, 0.4155, 0.25]], "relaxed_in": "r²SCAN", "starting_structure": "a calculated one from the Alexandria database"}, "ground_state": {"method": "r²SCAN", "program": "our DFT code", "energy_above_hull_meV_per_atom": 57, "magnetic_order": "none"}, "notes_on_the_results": {"notes": ["The remaining notes are on the crystal's structure and ground state.", "Another structure of this formula, one from the Materials Project in space group I4/mmm, lies 39 meV per atom below the crystal."]}, "run_times": {"this_property": ["Our DFT code, r²SCAN single point with Bader charges (6 atoms, 864 k-points): 30 s on 4 vCPUs (Intel Xeon)."]}}